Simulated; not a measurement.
{"material": "Pnma PtSi(011) on P6₃/mmc Tb(10-10)", "family": "joints between two conductors", "design": {"substrate": "Tb", "film": "PtSi", "fit": 1}, "method": "One abrupt interface between two stoichiometric slabs in vacuum, at 0 K, with the film strained to the substrate. Indices are on the axes of each space group's standard setting. Each crystal was relaxed beforehand in r²SCAN+rVV10 in VASP. The learned potential PET-MAD ranked its faces and endings, and with D3 chose the arrangement, and but for magnetic metals and some other magnets set the film's thinning and inner displacements and each slab's far face, which DFT holds as they are. r²SCAN+rVV10 in our DFT code (PAW, 480 eV, dipole correction) relaxed up to 6 Å on each side of the interface, and the same atoms of each slab alone, for up to three pairs of endings. The values are those of the pair with the highest work of separation less the cost of its two cuts, which is the potential's less what the bare slabs gain in DFT.", "check_against_measurements": {"summary": "The works were compared with published values for 30 pairs. The 6 pairs of solid elements, whose values rest on estimated surface energies, were 0.27 J/m² off (root mean square), but the 24 of a metal on a carbide, nitride or boride, mostly measured as liquid drops and then raised by 28% (the median by which the solid metals' calculated surface energies exceed their liquids' measured surface tensions), were 1.3 J/m² too high on average, and their differences hardly beat predicting none (1.15 against 1.26 J/m²). The work functions of 41 faces, nearly all of elements, were 0.31 eV off, and 0.11 eV too low on average. Works between other compounds, and the distance, are unchecked. About a fifth of the library was added after this comparison: most of its magnets, ordered alloys and semimetals, every crystal of over 24 atoms, and those with Pr, Nd or a noble gas.", "properties": {"work of separation": {"bar": "missed, with an error in a change of 1.18 J/m², against a bar of 0.45 and 1.44 for predicting no change", "least_change_taken_as_resolved": "1.45 J/m²"}, "contact potential": {"bar": "missed, with an error in a change of 0.41 eV, against a bar of 0.30 and 0.82 for predicting no change", "least_change_taken_as_resolved": "0.45 eV"}}}, "known_limit": "Where our DFT code holds a lanthanide's 4f shell in the core, it uses pslibrary's PAW files with an added f projector. That projector was set by agreement with VASP, so a repeat in VASP isn't wholly independent.", "warnings": ["The 4f electrons of Tb are held in the core, as for a trivalent atom, by pslibrary's PAW files with an added f projector that was set by agreement with VASP.", "Nothing tests how far the two crystals would react in time, or whether this interface could be grown. Other faces, endings or oxygen contents can give very different values."], "substrate": {"formula": "Tb", "space_group": "P6_3/mmc", "lattice_lengths_A": [3.636, 3.636, 5.632], "face": "(10-10)", "cells_in_the_ending": 1, "outer_planes_before_relaxing": "Tb, Tb at 1.0 Å", "bare_work_function_eV": 3.43}, "film": {"formula": "PtSi", "space_group": "Pnma", "lattice_lengths_A": [5.611, 3.606, 5.932], "face": "(011)", "cells_in_the_ending": 1, "outer_planes_before_relaxing": "Si₂, Pt₂ at 0.9 Å, Pt₂ at 1.2 Å, Si₂ at 2.1 Å", "on_the_relaxed_bare_face": "each element's outermost atom lies at a depth of 0.0 Å for Si and 0.9 Å for Pt", "note": "The lattice lengths are the unstrained crystal's, and the bare levels the strained film's.", "bare_work_function_eV": 5.03}, "fit": "1 cell of PtSi(011) on 2 of Tb(10-10), with [100] along [0001], in 41.0 Å² and 48 atoms; the film is strained by +4.8% and +0.4% in the plane and −1.9% along its normal", "values": {"work_of_separation_J_per_m2": 3.92, "shortest_distance_across_A": 2.88, "contact_potential_eV": 1.6}, "standard_errors": {}, "definitions": {"work_of_separation_J_per_m2": "The energy to part the interface into two relaxed slabs, with the film still strained.", "shortest_distance_across_A": "The shortest distance between an atom of the substrate and one of the film.", "contact_potential_eV": "The film's work function less the substrate's, on the bare faces that join."}, "search": ["the learned potential PET-MAD, with D3's dispersion, relaxed 32 placings, and has a work of separation of 4.12 J/m² for this one", "Tb ends, before relaxing and in one cell of its face, in Tb, Tb at 1.0 Å", "PtSi ends, before relaxing and in one cell of its face, in Si₂, Pt₂ at 0.9 Å, Pt₂ at 1.2 Å, Si₂ at 2.1 Å", "the potential has no spin, and was given Y in place of Tb"], "other_endings": [], "bonding": "shortest distance across 2.88 Å (Si–Tb, the film's atom first); contacts within 1.17 times their covalent radii and 0.7 Å of both atoms' shortest: Si–Tb 24.4 per nm² at 2.88–3.26 Å, Pt–Tb 24.4 per nm² at 2.98–3.49 Å", "structure": {"cell_A": [[0.0, 5.632, 0.0], [-7.272, 0.0, 0.0], [0.0, 0.0, 35.84]], "symbols": "Tb Tb Tb Tb Tb Tb Tb Tb Tb Tb Tb Tb Tb Tb Tb Tb Si Si Pt Pt Pt Pt Si Si Si Si Pt Pt Pt Pt Si Si Si Si Pt Pt Pt Pt Si Si Si Si Pt Pt Pt Pt Si Si", "substrate_atoms": 16, "positions_from_the_learned_potential_A": [[-1.83, 4.22, 6.68], [-3.65, 1.4, 7.77], [-0.01, 4.22, 9.74], [-1.82, 1.41, 10.81], [-1.82, 4.23, 12.95], [-3.64, 1.41, 14.01], [-7.26, 4.24, 16.13], [-1.82, 1.39, 17.21], [-5.47, 4.22, 6.68], [-0.02, 1.4, 7.77], [-3.64, 4.22, 9.74], [-5.46, 1.41, 10.81], [-5.45, 4.22, 12.95], [-0.0, 1.41, 14.01], [-3.63, 4.22, 16.13], [-5.46, 1.43, 17.21], [-0.03, 1.81, 29.15], [-3.67, 1.03, 29.16], [-1.54, 0.01, 28.4], [-5.17, 2.82, 28.4], [-5.78, 0.06, 28.2], [-2.14, 2.78, 28.2], [-0.02, 3.88, 27.52], [-3.65, 4.59, 27.53], [-5.49, 1.76, 26.29], [-1.85, 1.06, 26.29], [-7.0, 0.02, 25.46], [-3.36, 2.8, 25.46], [-3.98, 5.59, 25.28], [-0.34, 2.87, 25.27], [-5.46, 3.82, 24.43], [-1.84, 4.63, 24.44], [-3.64, 1.81, 23.28], [-0.0, 1.02, 23.28], [-5.11, 0.02, 22.52], [-1.47, 2.8, 22.5], [-2.12, 5.62, 22.23], [-5.74, 2.84, 22.22], [-3.59, 3.86, 21.43], [-7.23, 4.6, 21.43], [-1.82, 1.71, 20.33], [-5.46, 1.11, 20.34], [-3.46, 0.01, 19.39], [-7.09, 2.82, 19.37], [-0.12, 0.02, 19.25], [-3.76, 2.81, 19.24], [-1.79, 4.07, 18.37], [-5.42, 4.39, 18.37]], "relaxed_positions_A": [[-1.83, 4.22, 6.68], [-3.65, 1.4, 7.77], [-0.01, 4.22, 9.74], [-1.82, 1.41, 10.81], [-1.81, 4.22, 12.92], [-3.64, 1.38, 13.94], [-7.24, 4.27, 16.09], [-1.82, 1.38, 17.13], [-5.47, 4.22, 6.68], [-0.02, 1.4, 7.77], [-3.64, 4.22, 9.74], [-5.46, 1.41, 10.81], [-5.45, 4.22, 12.92], [0.0, 1.44, 13.94], [-3.61, 4.18, 16.09], [-5.45, 1.44, 17.13], [-0.13, 1.81, 29.15], [-3.77, 1.02, 29.16], [-1.64, 0.01, 28.4], [-5.27, 2.82, 28.4], [-5.88, 0.06, 28.2], [-2.24, 2.78, 28.2], [-0.12, 3.88, 27.53], [-3.75, 4.59, 27.53], [-5.59, 1.76, 26.29], [-1.95, 1.06, 26.29], [-7.1, 0.02, 25.46], [-3.46, 2.8, 25.46], [-4.08, 5.59, 25.28], [-0.44, 2.87, 25.27], [-5.56, 3.82, 24.43], [-1.94, 4.63, 24.44], [-3.68, 1.82, 23.26], [-0.04, 1.0, 23.26], [-5.15, 0.06, 22.48], [-1.51, 2.76, 22.48], [-2.17, 5.58, 22.25], [-5.81, 2.87, 22.24], [-3.64, 3.84, 21.39], [-7.28, 4.61, 21.4], [-1.79, 1.79, 20.25], [-5.42, 1.03, 20.25], [-3.3, 0.03, 19.48], [-6.93, 2.79, 19.48], [-0.18, -0.01, 19.2], [-3.81, 2.83, 19.19], [-1.75, 3.99, 18.35], [-5.39, 4.46, 18.35]], "largest_force_eV_per_A": 0.074}, "run_times": ["structure search with the learned potential PET-MAD and D3 (48 atoms): 121 s on 16 vCPUs (AMD EPYC).", "r²SCAN+rVV10 relaxation of a slab in our DFT code, 3 runs (16 to 48 atoms): 17 to 104 s each on 16 vCPUs (AMD EPYC).", "r²SCAN+rVV10 single point of a slab in our DFT code, 3 runs (16 to 48 atoms): 33 to 105 s each on 16 vCPUs (AMD EPYC)."]}